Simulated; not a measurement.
{"formula": "Tl2NiHfO6", "space_group": "R3", "property": "effective masses", "method": {"name": "r²SCAN+U without spin–orbit coupling or phonons, as the bare bands' conductivity masses, averaged over each edge's carriers at 300 K", "program": "The DFT code and BoltzTraP2 26.3.1"}, "notes": ["A carrier's mass is the harmonic mean over directions.", "The distance to the next band is the least at one k-point, among the states within 0.1 eV of the edge.", "The masses are averaged over magnetic domains.", "The moments are held in their order, which a real crystal may have lost at 300 K. Another order, even of nearly the same energy, can halve or double a heavy mass.", "These masses can depend strongly on the U, and with the same U two codes differed by a quarter in one of our tests. Real carriers in such a crystal may hop as small polarons, which are left out.", "The remaining notes are on the crystal's structure and ground state.", "In our tests on oxides of divalent Mn or Ni, the gap in r²SCAN with a U was mostly too narrow, by up to 1.8 eV.", "r²SCAN+U can choose the wrong magnetic order, or give one to a crystal that really has none."], "caution": "Some of these results are doubtful; see the notes after them.", "structure": {"cell": {"a": 5.504, "c": 14.324}, "sites": [["Tl", "3a", 0, 0, 0], ["Tl", "3a", 0, 0, 0.4908], ["Ni", "3a", 0, 0, 0.7174], ["Hf", "3a", 0, 0, 0.2223], ["O", "9b", 0.0568, 0.709, 0.2928], ["O", "9b", 0.0594, 0.3505, 0.792]], "relaxed_in": "r²SCAN+U (U = 2.4 eV on Ni)", "starting_structure": "a calculated one from the Alexandria database"}, "values": {"electron_mass_mₑ": 0.31, "electron_masses_by_direction_mₑ": {"in the ab plane": 0.29, "along c": 0.35}, "electron_density_of_states_mass_mₑ": 0.3, "effective_density_of_conduction_states_at_300_K_per_cm3": 4.1e+18, "distance_to_the_next_conduction_band_of_its_spin_eV": 1.62, "hole_mass_mₑ": 3.1, "hole_masses_by_direction_mₑ": {"in the ab plane": 2.5, "along c": 6.5}, "hole_density_of_states_mass_mₑ": 3.8, "effective_density_of_valence_states_at_300_K_per_cm3": 1.9e+20, "distance_to_the_next_valence_band_of_its_spin_eV": 0.07}, "ground_state": {"method": "r²SCAN+U", "program": "dft", "energy_above_hull_meV_per_atom": 79, "magnetic_order": "antiferromagnetic"}, "notes_on_the_results": {"notes": ["The gap of these bands, 1.00 eV, is well under HSE06's, 1.80, but HSE06 can overstate the gaps of such compounds, so either may be the nearer.", "The magnetic cell is twice as large as the crystal's primitive cell. That folds the bands, so the next band can be the same one, brought from another wavevector.", "The remaining notes are on the crystal's structure and ground state.", "The crystal's relaxation began in space group C2 with 10 atoms in the primitive cell, and didn't keep that symmetry, though it ended within 0.03 Å of some that it had lacked."], "on_the_method": {"known_error": "We have no test on magnets or on bands as narrow as its holes', whose masses depend strongly on the functional and the U, and whose real carriers often hop as small polarons."}}, "run_times": {"this_property": ["r²SCAN+U single point with band energies, 5 runs (20 atoms, 168 k-points, spin-polarised): from 57 s (bands at 114 k-points) to 3.0 min (bands at 320 k-points) on 16 vCPUs, summing to 11 min.", "BoltzTraP2, band interpolation and Boltzmann transport (20 atoms, 10 bands, 644 irreducible k-points): 9 s on 4 vCPUs (AMD EPYC).", "Together these used 2.9 vCPU-hours."]}}